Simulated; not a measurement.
{"formula": "La3NiIn", "space_group": "C2/m", "property": "orbital make-up of the electronic states", "method": {"name": "r²SCAN, with Löwdin's projections of the states", "program": "our DFT code", "known_error": "In our tests on 61 crystals, our DFT code and VASP agreed within 0.05 eV on a centre and 1 point on a share nine times in ten, but another choice of orbitals often changes a share by 10 to 60% of itself, and typically moves a centre by 0.1 eV, or by 0.3 for an early metal's d and 0.7 for a metal's p."}, "notes": ["Our DFT code projects the states on free atoms' orbitals, made orthogonal by Löwdin's method, and our own script averages over energy, so counts and shares are approximate.", "A shell's centre is the mean energy of the middle 80% of its filled states, over all its element's atoms, and its marks are the means around their 10% and 90% points. Its count includes its share of the bonds, so a formally empty shell has one too.", "Energies are from the Fermi level, and states are counted down to −12 eV, or −17 for La 5d, In 5s and In 5p. A shell may have gaps between its marks, so its centre is a mean and needn't be a level. Weight in a distant band can pull a mark far out, and the centre too.", "Densities of states are of both spins, and are converged to about 5%, except beside narrow peaks and in dips. Those at the Fermi level are averaged over about 0.1 eV, so beside a steep edge they take in its tail.", "The rest of the states lies in shells that aren't named, such as most elements' outer s, or in no orbital, as between the atoms. Most metals' empty p shells aren't projected on, so their neighbours' counts and shares take in part of that weight.", "The d shell of La is wide enough to take in part of the neighbours' states, so its weight in the filled states and at the Fermi level can be too high.", "The f shell of La is empty in the free atom, so its count is mixed in from other states, and its weight in the filled states and at the Fermi level depends much on the projection.", "These states are calculated without spin–orbit coupling, which would split In 5p."], "structure": {"cell": {"a": 12.179, "b": 5.243, "c": 10.394, "beta": 117.59}, "sites": [["La", "4i", 0.1234, 0, 0.4424], ["La", "4i", 0.3558, 0, 0.8301], ["La", "4i", 0.3729, 0, 0.2257], ["Ni", "4i", 0.3965, 0, 0.5173], ["In", "4i", 0.0746, 0, 0.9235]], "relaxed_in": "r²SCAN", "starting_structure": "a calculated one from the Alexandria database"}, "values": {"filled_shells": {"La 5d": {"electrons_per_atom": 2.3, "centre_eV": -1.44, "lower_mark_eV": -3.6, "upper_mark_eV": -0.3}, "La 4f": {"electrons_per_atom": 0.1, "centre_eV": -1.2, "lower_mark_eV": -2.6, "upper_mark_eV": -0.2}, "Ni 3d": {"electrons_per_atom": 8.8, "centre_eV": -2.02, "lower_mark_eV": -2.5, "upper_mark_eV": -1.3}, "In 5s": {"electrons_per_atom": 1.2, "centre_eV": -5.41, "lower_mark_eV": -6.4, "upper_mark_eV": -3.5}, "In 5p": {"electrons_per_atom": 2.1, "centre_eV": -1.43, "lower_mark_eV": -3.7, "upper_mark_eV": -0.4}}, "states_at_the_fermi_level_per_eV_per_atom": 0.74, "mean_states_per_eV_per_atom_in_ranges_from_the_fermi_level": {"−1.5 to 0 eV": 0.99, "−0.3 to 0 eV": 0.78, "0 to 0.3 eV": 0.91, "0 to 1.5 eV": 1.14}, "shares_at_the_fermi_level_percent": {"La 5d": 62, "In 5p": 11, "La 4f": 7, "Ni 3d": 6, "In 5s": 1, "the rest": 14}, "states_at_the_fermi_level_per_eV_per_atom_of_its_element": {"La 5d": 0.76, "La 4f": 0.085, "Ni 3d": 0.21, "In 5s": 0.036, "In 5p": 0.4}}, "ground_state": {"method": "r²SCAN", "program": "our DFT code", "energy_above_hull_meV_per_atom": 41, "magnetic_order": "none"}, "notes_on_the_results": {"notes": ["Within 1.5 eV of the Fermi level the density of states, per eV and atom and averaged over about 0.1 eV, is highest (2.02) at the upper end of that range. Within 1.5 eV of the Fermi level it is lowest (0.72) at −0.05 eV."]}, "run_times": {"this_property": ["Our DFT code, r²SCAN single point with density of states (10 atoms, 8×8×8 k-mesh, 14×14×14 k-mesh for the density of states): 2.0 min on 16 vCPUs (AMD EPYC)."]}}